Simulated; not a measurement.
{"formula": "Co3Ru", "space_group": "P-6m2", "property": "relaxed structure and formation energy", "method": {"name": "r²SCAN", "program": "dft", "known_error": "On magnetic metals in our tests, it missed measured formation enthalpies by 0.08 eV per atom and volumes by 2% on average. Its competing phases and elements may have used one too. Put on one zero, their energies agreed within 0.13 meV per atom in nine of ten, but about one magnetic run in fifty ended in another state."}, "notes": ["A learned potential took the relaxation's first steps, and DFT finished it. No distortion of lower symmetry was looked for, except any that an order of spins or orbitals brings, so the crystal may be unstable against one.", "The hull is built from a list of measured and predicted phases of these elements, in the same method. Most of those were relaxed by a learned potential and then loosely by DFT, which in a few left the potential's cell as it was.", "In our tests the cohesive energies of 22 transition metals missed by 0.4 eV per atom on average, and a compound carries its elements' errors in proportion.", "The states at the Fermi level are averaged over about 0.1 eV.", "A label such as Co1 counts that element's sites, in the structure's order.", "The formation energy is relative to ferromagnetic fcc Co (lower in r²SCAN than its usual form) and hcp Ru.", "r²SCAN puts the magnetic metals Cr, Fe and Co too low in energy beside many of their compounds, so one that has been made can seem unstable, most of all where that element is among its competing phases. In our tests, the formation energies of CoSb, Co₂P, Zr₂Co, HfCo₂, FeGe, FeSi and Cr₃Si lay about 0.1 to 0.2 eV per atom above measured ones, but those of Pt's alloys with Cr or Fe (CrPt₃, FePt, FePt₃ and Fe₃Pt) lay about as far below.", "r²SCAN can give a metal moments that are too large, or that the real one lacks, and can choose the wrong order."], "values": {"formation_energy_eV_per_atom": 0.15, "energy_above_hull_meV_per_atom": 150, "cohesive_energy_eV_per_atom": 4.97, "band_gap_eV": 0.0, "states_at_fermi_level_per_eV_per_atom": 0.63, "unenhanced_sommerfeld_coefficient_mJ_per_K2_per_mol_of_atoms": 1.48, "density_g_per_cm3": 9.97, "volume_Å3_per_atom": 11.57, "magnetic_order": "antiferromagnetic", "kind_of_order_is_decided_in_this_method": true, "net_moment_μB_per_formula_unit": 0.0, "dimensions_of_bonding": 3, "is_polar": false, "nearest_neighbours_Å": {"Co–Co": 2.46, "Co–Ru": 2.55}, "neighbours": {"Co1": "12 Co (6 at 2.46 and 6 at 2.57 Å) [anticuboctahedron]", "Co2": "9 Co (3 at 2.46 and 6 at 2.57 Å) and 3 Ru at 2.55 Å [anticuboctahedron]", "Ru": "6 Co at 2.55 Å and 6 Ru at 2.57 Å [anticuboctahedron]"}, "lowest_mixture_of_other_formulas": [{"formula": "Co", "share_of_atoms": 0.75}, {"formula": "Ru", "share_of_atoms": 0.25}], "energy_above_that_mixture_meV_per_atom": 150}, "structure": {"cell": {"a": 2.574, "c": 8.062}, "sites": [["Co", "1a", 0, 0, 0], ["Co", "2h", "1/3", "2/3", 0.2428], ["Ru", "1b", 0, 0, 0.5]], "relaxed_in": "r²SCAN", "before_relaxation": {"source": "an ordered model of a disordered alloy, made by putting other elements into a structure from the Materials Project or the Crystallography Open Database and relaxing it with the learned potential PET-OMat", "space_group": "P-6m2", "cell": {"a": 2.586, "c": 8.1}, "sites": [["Co", "1a", 0, 0, 0], ["Co", "2h", "1/3", "2/3", 0.2411], ["Ru", "1b", 0, 0, 0.5]]}}, "notes_on_the_results": {"notes": ["Another structure of this formula, one built by analogy with a form of RuIr₃, in space group I4/mmm, lies 11 meV per atom below the crystal. That structure has a formation energy of 0.139 eV per atom and 11.9 Å³ per atom, and is listed with 4 atoms in its primitive cell. On its own mesh of k-points, that structure's gap is zero in r²SCAN."]}, "run_times": {"relaxation_and_ground_state": ["The learned potential PET-OMat, first guess at the structure, which DFT may not use (4 atoms): 9 s on 4 vCPUs (AMD EPYC).", "r²SCAN single point, 13 runs: from 6 s (4 atoms, 243 k-points, spin-polarised) to 40 s (8 atoms, 640 k-points, spin-polarised, light settings) on 4 vCPUs (AMD EPYC), summing to 3.5 min.", "r²SCAN single point, 2 runs (8 atoms, 900 k-points, spin-polarised, light settings): 19 to 30 s each on 16 vCPUs (AMD EPYC).", "r²SCAN relaxation (4 atoms, 980 k-points, spin-polarised, 6 steps): 20 s on 4 vCPUs (AMD EPYC).", "r²SCAN relaxation, 4 runs (spin-polarised): from 13 s (8 atoms, 675 k-points, 6 steps) to 32 s (8 atoms, 396 k-points, 9 steps) on 16 vCPUs (AMD EPYC), summing to 76 s.", "r²SCAN single point with band energies (8 atoms, 1,083 k-points, bands at 210 k-points, spin-polarised): 15 s on 16 vCPUs (AMD EPYC).", "Together these used 53 vCPU-minutes."]}}